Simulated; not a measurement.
{"step": "RhCp(CO)2* → Rh(cyclo[CCHCHCHCH])(CO)2* + H*", "covered_by": "H*, 20 in the cell, or 12.7 a nm²", "abbreviations": {"Cp": "cyclopentadienyl, C5H5"}, "face": "Rh(111)", "about": "Part of a network of reactions for the thermal atomic layer deposition of Rh on itself. The slab was cut from the crystal at rev-vdW-DF2's lattice (a = 3.811 Å), and is 6.6 Å thick, with its lowest 50% of atoms held. In rev-vdW-DF2's tests of this slab with Cl, CO and an adatom, a finer k-mesh than the energies' moved an energy of adsorption by up to 0.01 eV (0.6%), a wider cell (where the site was the same) by 0.04 eV (2.1%), and more held layers by 0.06 eV (3.0%), where the percentages are of those energies' mean size. The clean slab has no moment in rev-vdW-DF2, but r²SCAN+rVV10 has a magnetic state that is 3 meV an atom lower, which isn't used.", "method": "Plane-wave PAW DFT in our DFT code. rev-vdW-DF2 made the structures and vibrations, from starts that learned potentials proposed, and r²SCAN+rVV10, optB88-vdW and RPBE are single points on those structures. optB88-vdW is close kin to rev-vdW-DF2, so their agreement shows little. RPBE has no dispersion, so it binds large fragments too weakly, to the slab and to each other. A star marks what is adsorbed. Energies are electronic, with no zero-point energy unless they say so. PET-MAD ran with D3 dispersion. The slab is Rh100, with its lowest 50 atoms held, in a cell of 1.57 nm² by 25 Å, with a dipole correction. Its k-mesh is 2×2 shifted for structures and 3×3 for energies, which are extrapolated from a Gaussian smearing of 0.2 eV. Each energy had a search for lower electronic states. rev-vdW-DF2's also tested for a magnet, and the other methods have spin only where it found one. In a bond or a structure the slab's atoms are marked (s) and the layer's (l), and z is from the slab's highest atom under the layer alone. Atoms count as bonded within 1.22 times the sum of their covalent radii plus 0.1 Å, and hollows of different stacking aren't told apart. Wavenumbers are with the slab held still, so by the reduced mass the stretch of a bond to one of its atoms is too low, by up to about half where that atom is much the lighter. The layer is held still too, so the stretch of a heavy atom's bond to one of its light atoms can be several times too low. The layer's copies are spectators, and whatever the equation names is added to them. Every structure has that same count, which stay whole on the slab but are arranged anew, and its energy is taken against the layer alone, as its own search arranged it, which needn't be the lowest way. What is added can squeeze the spectators into the rest of a small cell, which can cost more than on a wide face at this coverage. Only a metal atom that is added, bare or in a complex, may bond to spectators, and not if one of its ligands is their like. Any other bond to one counts as another species, and so as another step. Whether such a layer would form, or last at a process's temperature, isn't tested here. Each reactant and product is at its lowest found, in a cell of its own with the whole layer. But RhCp(CO)2* was sought by landing the free molecule, so a lower form may lie behind a barrier. A path may pass through such a form, and the values still count from the given one.", "the_layer_alone_in_rev-vdW-DF2": {"copies_by_their_bonds": {"H to 3 Rh": 20}}, "search": "The learned potential PET-MAD began 18 scans and 40 guesses with the bonds half made, tried tops in 64 further arrangements of the spectators, and refined the lowest. DFT tried 2 of its lowest paths, and a lower one may exist. Moves between sites, of the spectators too, are taken to be faster than the step.", "known_errors": ["Against 15 barriers of small molecules on Ru, Rh, Ir and NiAl, derived from measurements (three are those of functionals that match molecular beams, one of them RPBE), the mean absolute error was 0.41 eV (46% of the mean size) in rev-vdW-DF2, 0.50 (55%) in r²SCAN+rVV10, 0.35 (39%) in optB88-vdW and 0.16 (18%) in RPBE. On average rev-vdW-DF2 put the 7 from the gas 0.56 eV (77%) too low, the 5 splittings on the surface 0.29 eV (31%) too low and the 3 recombinations 0.28 eV (22%) too high. In rev-vdW-DF2, 29 differences between them of over 0.2 eV (0.87 on average) were 58% off, and 86% had the right sign. So rev-vdW-DF2 missed our pass mark (0.2 eV and 25%, with differences under 50% off and 85% right in sign). RPBE met it. Trends between faces are barely tested. No measured case had a halogen, a precursor or a large ligand, or was on Mo or a silicide.", "In all 26 whole reactions that were checked against tabulated enthalpies (of metal halides, carbonyls and RuO₄), all four methods put the way from the gaseous precursor to the film too far uphill, by a mean 1.6 to 1.9 eV a molecule (47% to 57% of the mean size). Their spread doesn't show this error, and how it's shared among the steps is unknown.", "That check is of clean faces. Among spectators only two values were checked, water's binding among O on Ru and CO's barrier to burning among O on Rh (with 0.44 of a layer, against the measured 0.5), and the mean absolute error was 0.18 eV (20% of the mean size) in rev-vdW-DF2, 0.33 (37%) in r²SCAN+rVV10, 0.18 (21%) in optB88-vdW and 0.27 (30%) in RPBE. These are too few for a pass.", "A lower arrangement may exist. A fragment that is no step's reactant has seldom had such a start.", "Of 161 random states and tops on covered faces, a search twice as long from another seed found one lower by over 0.1 eV for 29 (18%), by 1.12 eV at most, and only a higher one for 25. It found one for 1 of the 2 that had none.", "In 14 random cases with no spin in the narrower cells, VASP's r²SCAN+rVV10 gave the saddles' heights over their two ends within 0.008 eV of this program's on average (1.0% of their mean size), and 0.04 eV at worst."], "outcome": "The top is a saddle that was converged on DFT's forces, with a negative curvature along its mode. DFT relaxations from its two sides gave the structures before and after it. Those could stop at 0.05 eV/Å, so either may be a shelf and no true minimum.", "top_above_the_reactants_eV": {"covered": {"rev-vdW-DF2": 1.29, "r²SCAN+rVV10": 1.28, "optB88-vdW": 1.35, "RPBE": 1.45, "range": "0.17 eV, 13% of their mean size (0.07 eV without RPBE)"}, "clean": {"rev-vdW-DF2": 0.53, "r²SCAN+rVV10": 0.44, "optB88-vdW": 0.75, "RPBE": 1.17}}, "top_above_the_free_molecule_eV": {"covered": {"rev-vdW-DF2": -1.29, "r²SCAN+rVV10": -1.75, "optB88-vdW": -1.24, "RPBE": 0.74, "range": "2.49 eV, 198% of their mean size (0.51 eV without RPBE)", "signs": "differ, but only by RPBE's"}, "clean": {"rev-vdW-DF2": -2.64, "r²SCAN+rVV10": -3.2, "optB88-vdW": -2.43, "RPBE": -0.25}}, "rise_of_the_top_from_the_clean_face_eV": {"rev-vdW-DF2": 1.35, "r²SCAN+rVV10": 1.45, "optB88-vdW": 1.19, "RPBE": 0.98, "range": "0.47 eV, 38% of their mean size (0.26 eV without RPBE)", "signs": "agree"}, "entrance": "PET-MAD pressed the molecule through the layer onto the slab and lifted it off in several ways, and DFT relaxed only the highest point of the lowest one or two, with the height of its centre held and springs that keep its bonds from stretching far, which can raise it. A point whose layer then moved by over 0.8 Å is passed over, so the easiest way in may be lower. It lay 3.4 Å from the slab, and at -0.43 eV against the free molecule in rev-vdW-DF2. So no clear barrier over the gas was seen, but the potential may hide one further in.", "rates": {"about": "By transition-state theory, at kT/h over the highest in free energy of the top and the two sides, with no tunnelling, diffusion or count of equivalent paths. Where two fragments meet, a constant is per site, and is to be multiplied by both coverages. The adsorbate's atoms vibrate harmonically on a rigid slab, with imaginary modes and those under 50 cm⁻¹ raised to that, which understates the entropy of what is loosely bound. They leave out the layer's own vibrations and the entropy of its arrangements. The products apart have no energy here, so no rise to them is counted.", "°C": [200, 300, 400], "forward": {"rev-vdW-DF2_zero_point_change_to_the_top_eV": -0.19, "rev-vdW-DF2_prefactor_over_the_top_at_300_°C_per_s": "5.2e+12", "log10_rate_constant_per_s": {"rev-vdW-DF2": [1.0, 3.1, 4.6], "r²SCAN+rVV10": [1.0, 3.1, 4.6], "optB88-vdW": [0.3, 2.5, 4.1], "RPBE": [-0.7, 1.7, 3.4], "range": [1.7, 1.4, 1.2], "range_without_RPBE": [0.7, 0.6, 0.5]}}, "from_the_gas": {"about": "Of an ideal gas that is trapped at every collision, and then either leaves or takes this step, on 15 sites a nm². It assumes a free way to where the path begins, which may be a ready hole in the layer, so the real chance may be orders of magnitude lower.", "collisions_per_site_and_s_at_10_Pa": [5400.0, 4900.0, 4500.0], "log10_chance_per_collision_if_the_way_in_is_free": {"rev-vdW-DF2": [0.0, 0.0, 0.0], "r²SCAN+rVV10": [0.0, 0.0, 0.0], "optB88-vdW": [0.0, 0.0, 0.0], "RPBE": [-12.3, -11.1, -10.2], "range": [12.3, 11.1, 10.2], "range_without_RPBE": [0.0, 0.0, 0.0]}}}, "in_rev-vdW-DF2": {"apart": {"RhCp(CO)2*": "Rh to 3 Rh; C to 1 Rh (×2)", "H*": "H to 3 Rh"}, "along_the_path": {"before": {"eV_against_the_top_on_the_structures_mesh": -1.15, "parting_C4–H5_Å": 1.09, "bonded": "Rh to 3 Rh; C to 1 Rh (×2)"}, "top": {"eV_against_the_top_on_the_structures_mesh": 0.0, "parting_C4–H5_Å": 1.52, "bonded": "Rh to 2 Rh; C to 1 Rh (×2); H to 2 Rh"}, "after": {"eV_against_the_top_on_the_structures_mesh": -0.4, "parting_C4–H5_Å": 2.31, "bonded": "Rh to 2 Rh; C to 1 Rh (×2); H to 3 Rh"}}, "at_the_top": {"bonds_to_the_slab_Å": {"Rh1–Rh(s)": [2.75, 2.83], "C4–Rh(s)": [2.09], "H5–Rh(s)": [1.78, 1.84], "C12–Rh(s)": [1.98]}, "own_bonds_Å": {"Rh1–C2": 2.25, "Rh1–C4": 2.23, "C2–C4": 1.46, "Rh1–C6": 2.33, "C4–C6": 1.44, "Rh1–C8": 2.28, "C6–C8": 1.42, "Rh1–C10": 2.29, "C2–C10": 1.42, "C8–C10": 1.44, "Rh1–C12": 2.04, "C12–O13": 1.18, "Rh1–C14": 1.87, "C14–O15": 1.15}, "bader_charge_e": -0.05, "bader_charges_e": {"Rh1": 0.51, "C2": -0.08, "C4": -0.22, "C6": -0.07, "C8": -0.08, "C10": -0.07, "C12": 0.82, "O13": -1.1, "C14": 0.97, "O15": -1.11}, "work_function_eV": {"the_layer_alone": 5.44, "with_it": 4.71}, "wavenumbers_cm-1": "686i 48 58 69 78 94 121 127 171 217 236 279 302 364 378 410 416 466 484 522 553 578 619 779 785 806 819 880 897 980 1024 1036 1091 1134 1175 1263 1320 1372 1390 1765 1995 3116 3126 3136 3156", "to_the_nearest_spectators_Å": ["H5–H(l) 2.12", "H7–H(l) 2.47", "C12–H(l) 2.48"], "structure_Å": "Rh1 0.00 0.00 2.52; C2 -0.79 2.04 3.06; H3 -0.23 2.94 2.82; C4 -1.71 1.38 2.15; H5 -2.31 2.45 1.26; C6 -2.28 0.28 2.89; H7 -3.04 -0.41 2.52; C8 -1.60 0.18 4.13; H9 -1.76 -0.59 4.88; C10 -0.71 1.30 4.26; H11 -0.08 1.53 5.12; C12 1.80 0.84 2.03; O13 2.73 1.09 2.72; C14 0.85 -1.60 2.96; O15 1.34 -2.57 3.36; Rh(s) -0.27 -1.04 -0.02; Rh(s) 1.10 1.23 0.22; Rh(s) -1.66 1.31 0.07; Rh(s) -2.98 3.63 0.01; H(l) -4.36 2.88 0.94; H(l) -4.34 -1.80 0.96; H(l) 1.04 2.93 0.93"}}, "doubts": ["Some of these results are doubtful; see the notes after them."], "notes_on_the_results": {"doubts": ["On PET-MAD 7 of 64 starts of RhCp(CO)2* on the clean face broke up, so it may split as it lands. Its state is only the lowest that stayed whole."]}, "run_times": ["a search for a fragment's layers with the learned potential PET-MAD (137 atoms): 1,607 s on 16 vCPUs (AMD EPYC).", "anneals by molecular dynamics, and relaxations with a learned potential, and not DFT (120 atoms): 125 s on one shared H100.", "relaxations with a learned potential, and not DFT (120 atoms): 1 s on one shared H100.", "rev-vdW-DF2 relaxation of a slab in our DFT code, 4 runs (120 atoms): 61 to 103 s each on 16 vCPUs (AMD EPYC).", "rev-vdW-DF2 single point on a slab in our DFT code, with a search for lower electronic states, 4 runs (120 to 135 atoms): 41 to 1,122 s each on 16 vCPUs (AMD EPYC).", "a search for a fragment's poses with the learned potential PET-MAD (115 atoms): 945 s on 16 vCPUs (AMD EPYC).", "a search for a step's saddles with the learned potential PET-MAD, 2 runs (115 to 135 atoms): 968 to 1,608 s each on 16 vCPUs (AMD EPYC).", "a search for a fragment's poses among spectators with the learned potential PET-MAD (135 atoms): 998 s on 16 vCPUs (AMD EPYC).", "rev-vdW-DF2 search for a saddle and its ends in our DFT code, with the learned potential PET-MAD choosing the steps (135 atoms): 1,437 s on 16 vCPUs (AMD EPYC).", "r²SCAN+rVV10 single point on a slab in our DFT code, with a search for lower electronic states, 2 runs (120 to 135 atoms): 307 to 483 s each on 16 vCPUs (AMD EPYC).", "optB88-vdW single point on a slab in our DFT code, with a search for lower electronic states, 2 runs (120 to 135 atoms): 83 to 105 s each on 16 vCPUs (AMD EPYC).", "RPBE single point on a slab in our DFT code, with a search for lower electronic states, 2 runs (120 to 135 atoms): 66 to 83 s each on 16 vCPUs (AMD EPYC).", "rev-vdW-DF2 force constants of an adsorbate by finite differences in our DFT code, 3 runs (135 atoms): 965 to 1,499 s each on 16 vCPUs (AMD EPYC)."]}